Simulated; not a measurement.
{"formula": "Ca2CuRh3O8", "space_group": "Cm", "property": "magnetic ordering temperature, exchange couplings and magnons", "method": {"name": "r²SCAN+U (U = 3 eV on Cu) fit to collinear orders' energies, with a classical Monte Carlo", "program": "The DFT code and UppASD 6.0.2", "known_error": "Our tests had too few crystals with such spins to give its error."}, "notes": ["Those differ slightly, which adds to the error of any difference between the runs, and can by itself fail a check.", "These values belong to the calculated collinear order, which may well not be the real one, and another order would have others.", "Without a U, this fit gave KCuF₃ five times its measured temperature, so with spins on Cu its temperatures may be far too high.", "The Curie–Weiss temperature is much rougher than an ordering temperature, and can have the wrong sign where couplings compete.", "A coupling's neighbours are the number of such pairs that an atom of its first site has, on average.", "With a U the couplings and magnons may still be too strong. Classical spins order too low, which can hide that in the temperature.", "An element's sites are numbered as they come in the structure.", "The remaining notes are on the crystal's structure and ground state.", "r²SCAN+U can choose the wrong magnetic order, or give one to a crystal that really has none.", "Where Cu is beyond divalent, the gap and the moments can be false: r²SCAN with a U gave both to LaCuO₃, whose films are paramagnetic metals (Wang et al., arXiv:2504.07369, 2025).", "With a U, an order of the d orbitals can distort a crystal far more than it really does."], "caution": "Some of these results are doubtful; see the notes after them.", "structure": {"cell": {"a": 10.454, "b": 6.303, "c": 6.612, "beta": 125.64}, "sites": [["Ca", "2a", 0, 0, 0], ["Ca", "2a", 0.3681, 0, 0.1065], ["Cu", "2a", 0.56, 0, 0.7109], ["Rh", "2a", 0.0023, 0, 0.4949], ["Rh", "4b", 0.2531, 0.2516, 0.4992], ["O", "2a", 0.2435, 0, 0.6906], ["O", "2a", 0.2655, 0, 0.3184], ["O", "2a", 0.7373, 0, 0.6845], ["O", "2a", 0.7635, 0, 0.3102], ["O", "4b", 0.0193, 0.22, 0.295], ["O", "4b", 0.4964, 0.2813, 0.7118]], "relaxed_in": "r²SCAN+U (U = 3 eV on Cu)", "starting_structure": "a calculated one from the Alexandria database"}, "values": {"neel_temperature_K": 46, "mean_field_temperature_K": 181, "curie_weiss_temperature_K": 7.6, "model_keeps_the_order": true, "magnon_bandwidth_meV": 128, "fastest_magnon_speed_km_per_s": 19, "mean_spins_with_what_they_induce_μB": {"Cu": 1.2, "Rh1": 0.8}, "chief_couplings": [{"pair": "Cu–Rh1", "distance_Å": 3.37, "neighbours": 2, "spins": "parallel", "J_meV": 12.7}, {"pair": "Cu–Rh1", "distance_Å": 5.13, "neighbours": 1, "spins": "opposed", "J_meV": -27.4}, {"pair": "Rh1–Rh1", "distance_Å": 6.1, "neighbours": 4, "spins": "opposed", "J_meV": 3.1}]}, "ground_state": {"method": "r²SCAN+U", "program": "dft", "energy_above_hull_meV_per_atom": 69, "magnetic_order": "antiferromagnetic"}, "notes_on_the_results": {"notes": ["The couplings are from the energies of collinear orders, with the relaxed crystal held. 21 runs were made, in cells of up to 56 atoms, of which 1 is left out, for moments that changed their sizes or directions. The k-meshes have 32 to 64 points.", "They are fitted to E = −Σ J e·e over pairs of unit vectors, so a positive J favours parallel spins. There are 7 couplings, out to 6.3 Å, which take in those of longer bonds. Of the couplings, 4 are too small to tell from none, and taken as none. The fit misses the energies by 1.0 meV per spin, where those energies span 53 meV per spin. So large a misfit could hide weak couplings that matter, so the results are rough.", "All of one atom's couplings add up to: Cu +52.8, Rh1 +40.3 meV. In such a sum each counts as positive where it favours this order. In the model, parallel spins lie 21 meV per spin above this order, with the structure held.", "In the model this order is stable against every small turn, so no spiral, canting or other order lies lower.", "In one direction its order has next to no stiffness, since its layers or chains are hardly coupled or since couplings cancel, and a lone layer or chain of such spins never quite orders. So the Monte Carlo's figure is only an estimate: the temperature at which the order spreads across the finite sample that was simulated, or across one of its layers. Whether and where the real crystal orders would depend on its anisotropy and on quantum fluctuations, which are left out.", "The magnons are from linear spin-wave theory without anisotropy. The long waves' speed in the slowest direction couldn't be settled.", "With the same couplings, quantum spins that all had one S would have mean-field and Curie–Weiss temperatures (S + 1)/S times as large as these classical ones. But the model's moments differ in size, and if the real spins do too, no such factor holds.", "The remaining notes are on the crystal's structure and ground state.", "The crystal's relaxation began in space group R3m with 14 atoms in the primitive cell, and didn't keep that symmetry.", "The crystal has moments on Rh, which has no U, and in our tests on such compounds so narrow a gap in r²SCAN+U was typically a seventh of HSE06's.", "The ground state leaves out spin–orbit coupling, which is strong on Rh, and can change or remove the moments, and with them the order and any gap."]}, "run_times": {"this_property": ["r²SCAN+U single point, 18 runs (spin-polarised): from 31 s (28 atoms, 64 k-points) to 2.8 min (56 atoms, 36 k-points) on 16 vCPUs (AMD EPYC), summing to 28 min.", "r²SCAN+U single point, 3 runs (spin-polarised): from 65 s (28 atoms, 64 k-points) to 3.3 min (56 atoms, 32 k-points) on 16 vCPUs (AMD EPYC), summing to 6.2 min.", "UppASD, classical Heisenberg Monte Carlo temperature scan with the model's ground state and spin waves (4 spins and 10 couplings per cell, supercells of some thousands of spins): 31 s on 16 vCPUs (AMD EPYC).", "Together these used 9.3 vCPU-hours."]}}